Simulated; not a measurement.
{"formula": "CrPd4Pt", "space_group": "Pmmm", "property": "relaxed structure and formation energy", "method": {"name": "r²SCAN", "program": "dft", "known_error": "On magnetic metals in our tests, it missed measured formation enthalpies by 0.08 eV per atom and volumes by 2% on average. Its competing phases and elements may have used any of our builds. Put on one zero, their energies agreed within 0.13 meV per atom in nine of ten, but about one magnetic run in fifty ended in another state."}, "notes": ["A learned potential took the relaxation's first steps, and DFT finished it. No distortion of lower symmetry was looked for, except any that an order of spins or orbitals brings, so the crystal may be unstable against one.", "The values with spin–orbit coupling rest on a further run, with no atom moved and the spins started along c. All the others leave it out.", "The hull is built from a list of measured and predicted phases of these elements, in the same method. Most of those were relaxed by a learned potential and then loosely by DFT, which in a few left the potential's cell as it was.", "In our tests the cohesive energies of 22 transition metals missed by 0.4 eV per atom on average, and a compound carries its elements' errors in proportion.", "The states at the Fermi level are averaged over about 0.1 eV.", "A label such as Pd1 counts that element's sites, in the structure's order.", "The formation energy is relative to antiferromagnetic bcc Cr, fcc Pd (ferromagnetic in r²SCAN, unlike the real metal; the moments lower that metal by about 10 meV per Pd atom) and fcc Pt.", "Our list of phases has no other structure of this formula, so none was compared.", "r²SCAN puts the magnetic metals Cr, Fe and Co too low in energy beside many of their compounds, so one that has been made can seem unstable, most of all where that element is among its competing phases. In our tests, the formation energies of CoSb, Co₂P, Zr₂Co, HfCo₂, FeGe, FeSi and Cr₃Si lay about 0.1 to 0.2 eV per atom above measured ones, but those of Pt's alloys with Cr or Fe (CrPt₃, FePt, FePt₃ and Fe₃Pt) lay about as far below.", "r²SCAN can give a metal moments that are too large, or that the real one lacks, and can choose the wrong order."], "values": {"formation_energy_eV_per_atom": -0.104, "energy_above_hull_meV_per_atom": 58, "cohesive_energy_eV_per_atom": 4.37, "band_gap_eV": 0.0, "states_at_fermi_level_per_eV_per_atom": 1.45, "unenhanced_sommerfeld_coefficient_mJ_per_K2_per_mol_of_atoms": 3.42, "density_g_per_cm3": 12.58, "volume_Å3_per_atom": 14.8, "magnetic_order": "antiferromagnetic", "kind_of_order_is_decided_in_this_method": true, "net_moment_μB_per_formula_unit": 0.0, "formation_energy_with_spin_orbit_eV_per_atom": -0.107, "band_gap_with_spin_orbit_eV": 0.0, "states_at_fermi_level_with_spin_orbit_per_eV_per_atom": 1.35, "dimensions_of_bonding": 3, "is_polar": false, "nearest_neighbours_Å": {"Pd–Pd": 2.68, "Cr–Pd": 2.73, "Pd–Pt": 2.77}, "neighbours": {"Cr": "10 Pd at 2.73 Å and 2 Cr at 2.77 Å [cuboctahedron]", "Pd1": "1 Cr at 2.73 Å, 7 Pd (4 at 2.76, 2 at 2.77 and 1 at 2.81 Å) and 4 Pt at 2.77 Å [cuboctahedron]", "Pd2": "7 Pd (1 at 2.68, 4 at 2.76 and 2 at 2.77 Å), 4 Cr at 2.73 Å and 1 Pt at 2.80 Å [cuboctahedron]", "Pt": "10 Pd (8 at 2.77 and 2 at 2.80 Å) and 2 Pt at 2.77 Å [cuboctahedron]"}, "lowest_mixture_of_other_formulas": [{"formula": "CrPd8", "space_group": "I4/mmm", "share_of_atoms": 0.75, "formation_energy_eV_per_atom": -0.078, "structure_is_from": "OQMD"}, {"formula": "CrPt2", "space_group": "I4/mmm", "share_of_atoms": 0.25, "formation_energy_eV_per_atom": -0.413, "structure_is_from": "our own calculations"}], "energy_above_that_mixture_meV_per_atom": 58}, "structure": {"cell": {"a": 2.768, "b": 3.876, "c": 8.277}, "sites": [["Cr", "1a", 0, 0, 0], ["Pd", "2q", 0, 0, 0.3301], ["Pd", "2t", 0.5, 0.5, 0.1618], ["Pt", "1h", 0.5, 0.5, 0.5]], "relaxed_in": "r²SCAN", "before_relaxation": {"source": "a calculated one from the Alexandria database", "space_group": "Pmmm", "cell": {"a": 2.81, "b": 3.86, "c": 8.35}, "sites": [["Cr", "1a", 0, 0, 0], ["Pd", "2q", 0, 0, 0.3289], ["Pd", "2t", 0.5, 0.5, 0.1599], ["Pt", "1h", 0.5, 0.5, 0.5]]}}, "run_times": {"relaxation_and_ground_state": ["The learned potential PET-OMat, first guess at the structure, which DFT may not use (6 atoms): 8 s on 4 vCPUs (Intel Xeon).", "r²SCAN single point, 15 runs (spin-polarised): from 11 s (6 atoms, 378 k-points, light settings) to 46 s (6 atoms, 990 k-points) on 4 vCPUs, summing to 5.0 min.", "r²SCAN single point, 5 runs (spin-polarised): from 14 s (12 atoms, 240 k-points, light settings) to 26 s (24 atoms, 128 k-points, light settings) on 16 vCPUs, summing to 94 s.", "r²SCAN relaxation, 5 runs (spin-polarised): from 12 s (6 atoms, 420 k-points, 5 steps) to 38 s (6 atoms, 990 k-points, 4 steps) on 16 vCPUs, summing to 2.1 min.", "r²SCAN single point with band energies (12 atoms, 486 k-points, bands at 220 k-points, spin-polarised): 1.8 min on 16 vCPUs (Intel Xeon).", "r²SCAN single point with density of states (12 atoms, 96 k-points, 768-point k-mesh for the density of states, spin-polarised): 71 s on 16 vCPUs (Intel Xeon).", "r²SCAN+SOC single point with density of states (12 atoms, 96 k-points, 768-point k-mesh for the density of states): 58 s on 16 vCPUs (AMD EPYC).", "Together these used 2.4 vCPU-hours."]}}